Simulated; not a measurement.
{"formula": "Sc5Sn4", "space_group": "P6_3/mcm", "property": "orbital make-up of the electronic states", "method": {"name": "r²SCAN, with Löwdin's projections of the states", "program": "our DFT code", "known_error": "In our tests on 61 crystals, our DFT code and VASP agreed within 0.05 eV on a centre and 1 point on a share nine times in ten, but another choice of orbitals often changes a share by 10 to 60% of itself, and typically moves a centre by 0.1 eV, or by 0.3 for an early metal's d and 0.7 for a metal's p."}, "notes": ["Our DFT code projects the states on free atoms' orbitals, made orthogonal by Löwdin's method, and our own script averages over energy, so counts and shares are approximate.", "A shell's centre is the mean energy of the middle 80% of its filled states, over all its element's atoms, and its marks are the means around their 10% and 90% points. Its count includes its share of the bonds, so a formally empty shell has one too.", "Energies are from the Fermi level, and states are counted down to −17 eV. A shell may have gaps between its marks, so its centre is a mean and needn't be a level. Weight in a distant band can pull a mark far out, and the centre too.", "Densities of states are of both spins, and are converged to about 5%, except beside narrow peaks and in dips. Those at the Fermi level are averaged over about 0.1 eV, so beside a steep edge they take in its tail.", "The rest of the states lies in shells that aren't named, such as most elements' outer s, or in no orbital, as between the atoms. Most metals' empty p shells aren't projected on, so their neighbours' counts and shares take in part of that weight.", "The d shell of Sc is wide enough to take in part of the neighbours' states, so its weight in the filled states and at the Fermi level can be too high.", "These states are calculated without spin–orbit coupling, which would split Sn 5p."], "caution": "The crystal's structure or ground state is in some doubt; see the notes after the results.", "values": {"filled_shells": {"Sc 3d": {"electrons_per_atom": 1.9, "centre_eV": -1.49, "lower_mark_eV": -5.1, "upper_mark_eV": -0.2}, "Sn 5s": {"electrons_per_atom": 1.4, "centre_eV": -7.5, "lower_mark_eV": -9.0, "upper_mark_eV": -4.6}, "Sn 5p": {"electrons_per_atom": 3.2, "centre_eV": -2.36, "lower_mark_eV": -4.9, "upper_mark_eV": -0.7}}, "states_at_the_fermi_level_per_eV_per_atom": 0.66, "mean_states_per_eV_per_atom_in_ranges_from_the_fermi_level": {"−1.5 to 0 eV": 0.64, "−0.3 to 0 eV": 0.87, "0 to 0.3 eV": 0.57, "0 to 1.5 eV": 0.68}, "shares_at_the_fermi_level_percent": {"Sc 3d": 72, "Sn 5p": 22, "Sn 5s": 1, "the rest": 6}, "states_at_the_fermi_level_per_eV_per_atom_of_its_element": {"Sc 3d": 0.85, "Sn 5s": 0.012, "Sn 5p": 0.32}}, "structure": {"cell": {"a": 8.816, "c": 6.163}, "sites": [["Sc", "4d", "1/3", "2/3", 0], ["Sc", "6g", 0.2715, 0, 0.25], ["Sn", "2b", 0, 0, 0], ["Sn", "6g", 0.6106, 0, 0.25]], "relaxed_in": "r²SCAN", "starting_structure": "a calculated one from the Open Quantum Materials Database"}, "ground_state": {"method": "r²SCAN", "program": "our DFT code", "energy_above_hull_meV_per_atom": 42, "magnetic_order": "antiferromagnetic"}, "notes_on_the_results": {"notes": ["Within 1.5 eV of the Fermi level the density of states, per eV and atom and averaged over about 0.1 eV, is highest (0.96) at +0.45 eV. Within 1.5 eV of the Fermi level it is lowest (0.47) at −0.75 eV.", "The remaining notes are on the crystal's structure and ground state.", "Another structure of this formula, one built by analogy with a form of Y₅Sn₄, in space group Pnma, lies 39 meV per atom below the crystal.", "DFT often gives a metal weak moments that the real one lacks, so this one's may not be real."]}, "run_times": {"this_property": ["Our DFT code, r²SCAN single point with density of states (18 atoms, 150 k-points, 891-point k-mesh for the density of states, spin-polarised): 3.6 min on 16 vCPUs (Intel Xeon)."]}}